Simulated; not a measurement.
{"formula": "Ta6Mn5Co", "space_group": "Immm", "property": "plasma frequency and Fermi velocity", "method": {"name": "r²SCAN", "program": "The DFT code and BoltzTraP2 26.3.1", "known_error": "In our tests on 28 metals, its plasma frequencies missed the measured ones by 13% in the median and were mostly too high, most of all in the magnets Fe and FeSn, at 1.7 and 2.6 times the measured."}, "notes": ["BoltzTraP2 interpolated the bands from 4232 irreducible k-points. The sums over the Fermi surface are at 300 K, without spin–orbit coupling. The plasma frequency is Drude's, unscreened. All electrons are taken to have one mean free path λ, which isn't calculated. Correlations that make electrons heavier are left out.", "These are the figures of the magnetic order that is given, and can change much with that order.", "The remaining notes are on the crystal's structure and ground state.", "r²SCAN puts the magnetic metals Cr, Fe and Co too low in energy beside many of their compounds, so one that has been made can seem unstable, most of all where that element is among its competing phases.", "r²SCAN can give a metal moments that are too large, or that the real one lacks, and can choose the wrong order."], "caution": "The crystal's structure or ground state is in some doubt; see the notes after the results.", "structure": {"cell": {"a": 4.313, "b": 6.096, "c": 12.937}, "sites": [["Ta", "4g", 0, 0.2485, 0], ["Ta", "8l", 0, 0.2505, 0.3328], ["Mn", "2b", 0, 0.5, 0.5], ["Mn", "4i", 0, 0, 0.1669], ["Mn", "4j", 0.5, 0, 0.3339], ["Co", "2c", 0.5, 0.5, 0]], "relaxed_in": "r²SCAN", "starting_structure": "a calculated one from the Alexandria database"}, "values": {"plasma_frequency_eV": 3.73, "rms_fermi_velocity_1e5_m_per_s": 5.56, "resistivity_times_mean_free_path_1e-16_ohm_m2": 21.1, "lowest_plasma_frequency_eV": 3.54, "highest_plasma_frequency_eV": 3.87, "resistivity_times_mean_free_path_along_best_axis_1e-16_ohm_m2": 19.2, "resistivity_times_mean_free_path_along_worst_axis_1e-16_ohm_m2": 23.9, "spin_polarisation_of_current_percent": -30}, "ground_state": {"method": "r²SCAN", "program": "dft", "energy_above_hull_meV_per_atom": 17, "magnetic_order": "ferromagnetic", "kind_of_order_is_decided_in_this_method": false}, "notes_on_the_results": {"notes": ["The plasma frequency is 3.87 eV along a, 3.77 along b and 3.54 along c, with a root mean square of 3.73.", "The resistivity times λ is 19.2 × 10⁻¹⁶ Ω m² along a, 20.8 along b and 23.9 along c, with a harmonic mean of 21.1.", "The mean plasma frequency is 2.21 eV for the majority spin and 3.00 eV for the minority spin, which add in squares. In these sums the two spins have 0.14 and 0.11 states per eV and atom, with root-mean-square velocities of 4.39 and 6.78 × 10⁵ m/s. With one relaxation time, the current's spin polarisation is 30%, in favour of the minority spin.", "The remaining notes are on the crystal's structure and ground state.", "The magnetic order is undecided, since the lowest states are too close to rank with confidence."]}, "run_times": {"this_property": ["r²SCAN single point with band energies, 19 runs (12 atoms, 540 k-points, spin-polarised): from 27 s (bands at 93 k-points) to 53 s (bands at 320 k-points) on 16 vCPUs (AMD EPYC), summing to 13 min.", "BoltzTraP2, band interpolation and Boltzmann transport, 4 runs (12 atoms): from 7 s (12 bands, 93 irreducible k-points) to 15 s (14 bands, 1,331 irreducible k-points) on 4 vCPUs (AMD EPYC), summing to 37 s.", "BoltzTraP2, band interpolation and Boltzmann transport (12 atoms, 14 bands, 4,232 irreducible k-points): 66 s on 32 vCPUs (AMD EPYC).", "Together these used 4.2 vCPU-hours."]}}